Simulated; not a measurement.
{"material": "amorphous SiO₂/largely crystalline HfO₂ with an oxide layer of 50% Po and 50% Y, at 3.6×10¹⁴ cations/cm²", "family": "thinner and thicker dipole layers between amorphous silica and largely crystalline hafnia", "design": {"dopant": "Y", "codopant": "Po", "share": 50, "cations": 4}, "added_cations_1e14_per_cm2": {"Po": 1.81, "Y": 1.81}, "method": "Learned potentials made this structure. NEP89 quenched the two films, and PET-MAD relaxed them, and then, with every mass set to 25 u, melted the middle of the stack at 5000 K, held it at 3200 K for 4.5 ps, cooled it to 1400 K in 9 ps and then to 100 K, and relaxed it. r²SCAN at 500 eV (PAW, Γ point, dipole correction) then relaxed it for up to 12 steps, towards 0.12 eV/Å. Atoms tagged 0 stayed where the potentials put them, and those tagged 2 moved as one body. The undoped stacks' and crystalline oxides' values were calculated beforehand in the DFT code, with the same PAW files. A threshold shift is the vacuum step of a blank, which is the same stack with a layer of HfO₂, less this stack's. The blank's layer has as many cations as this one. What HSE06 adds to the blank is taken from a blank with eight. No cell was tested for whether bonds still join the silica to the hafnia.", "check_against_measurements": "At this dose the method failed its check. With La, Al and Y, mean shifts from the blank were 0.165 V off, where predicting no shift gives 0.166, though the three came out in the measured order. From the stack with no layer, which wasn't the check's zero, they were 0.05 V off. The measured values were interpolated or scaled from other doses, and the other elements and quantities are unchecked at this one. No measured shift was compared for Po. Measured with Y alone, in other stacks: −0.14 V for 0.1 nm of its oxide, and −0.22 V for 0.7 nm (Zheng et al., IEEE Transactions on Electron Devices, 2022).", "limits": "There is no silicon channel, gate metal or fixed charge, and the layer was put at the interface by hand. The potentials have no explicit long-range electrostatics. PET-MAD's energies favour large dipoles more than r²SCAN's do, so it probably exaggerates differences between layers. The slab's free faces can set its gap. The melt's height is fixed by an assumed volume for each oxide, which the added thickness mostly repeats.", "note": "This is one small glass. Its step scatters from glass to glass by 0.6 to 1.2 V, depending on the layer, so only the mean of many is a prediction. A state's shares are as the DFT code divides it among the atoms, and another division would give other shares.", "zero_of_the_shifts": "The blank only adds HfO₂ to HfO₂, which should shift nothing, yet its vacuum step lies 0.21 ± 0.05 V from that of the stack with no layer, for an unknown cause. So the zero of these shifts is unsure by about that much, and those from the blank were mostly more negative than the measured ones.", "threshold_shift_of_all_cells_V": {"mean": -0.517, "standard_error": 0.073, "cells": 127, "mean_from_the_stack_with_no_layer": -0.297}, "r2SCAN": {"vacuum_step_hafnia_less_silica_eV": -0.71, "slab_gap_eV": 3.289, "highest_filled_state_shares": {"Si": 0.0, "O": 0.96, "Hf": 0.04, "Po": 0.0, "Y": 0.0}, "lowest_empty_state_shares": {"Si": 0.03, "O": 0.47, "Hf": 0.01, "Po": 0.48, "Y": 0.01}, "threshold_shift_V": -0.624, "largest_force_left_eV_per_angstrom": 0.075, "dopants": {"Po": {"effective_coordination_number": 3.25, "oxygen_bond_angstrom": 2.04, "share_of_its_oxygens_on_Si": 0.57, "share_of_its_oxygens_on_Hf": 0.43}, "Y": {"effective_coordination_number": 4.54, "oxygen_bond_angstrom": 2.2, "share_of_its_oxygens_on_Si": 0.6, "share_of_its_oxygens_on_Hf": 0.5}}, "Si_O_Si_bridges": 39, "oxygens_on_one_Si": 18, "O_O_bonds": 0}, "structure_from_the_learned_potentials": {"cell_angstrom": [10.5, 10.5, 28.0], "elements": "Si O O Si Si O O O O Si O O O Si O Si O Si O O O O Si O Si Si Si Si O O Si O O O Si Si Si Si O O O O Si O O O Si O O O O O O O O Si O O O O O O O O O Si O Si O Si O Si O O O Hf O O Hf O Hf Hf Hf O O Hf Hf O Hf O O O Hf O Hf O O O O O Hf Hf O O Hf O Hf O O O O O O Hf Hf O O Hf O O O O O Hf O Hf O O O Hf O Hf O O O Hf Hf O O Hf O O O O O O Po O O Po Y O O O Y", "tags": "01111010111010101101110001110011001101001000010100111111110111100010000121221121212121122221121111212221221111211112212212112222221221121211212111111111111", "positions_angstrom": [[6.169, 8.598, 8.438], [1.327, 10.007, 11.272], [9.82, 3.207, 9.55], [10.259, 9.895, 10.78], [0.316, 8.681, 15.679], [3.147, 6.063, 6.679], [0.381, 5.24, 13.4], [7.966, 6.501, 5.935], [5.538, 8.009, 9.805], [8.274, 8.098, 12.121], [4.29, 3.244, 11.572], [3.481, 0.656, 8.099], [10.126, 10.078, 15.349], [1.668, 5.991, 7.369], [5.114, 9.113, 14.892], [1.436, 3.488, 6.07], [9.337, 9.33, 12.036], [7.851, 3.13, 12.781], [7.749, 8.847, 8.629], [0.215, 3.27, 17.133], [5.142, 0.978, 10.097], [1.856, 7.477, 11.431], [9.06, 3.06, 6.415], [9.16, 4.525, 7.06], [2.323, 1.757, 8.286], [9.412, 4.362, 10.595], [1.194, 3.799, 13.349], [1.59, 6.23, 10.403], [2.502, 4.258, 5.057], [5.231, 5.897, 5.279], [8.886, 7.921, 9.282], [0.11, 5.511, 10.559], [0.892, 1.212, 8.808], [1.892, 6.64, 8.849], [5.358, 8.105, 11.407], [9.856, 6.241, 14.174], [6.396, 6.218, 6.423], [2.368, 8.936, 11.997], [6.425, 4.864, 7.36], [9.197, 1.808, 7.449], [1.841, 8.683, 16.173], [5.918, 7.503, 7.278], [6.14, 3.351, 6.783], [2.119, 2.193, 6.734], [5.834, 2.175, 7.853], [2.791, 2.855, 9.409], [3.899, 4.96, 5.706], [2.814, 5.183, 10.674], [10.445, 3.09, 5.475], [4.702, 3.563, 6.034], [2.449, 9.322, 13.551], [4.036, 9.058, 11.645], [2.67, 4.034, 14.029], [8.614, 6.958, 13.254], [0.2, 7.556, 14.541], [2.838, 3.569, 10.868], [1.567, 3.263, 11.818], [9.433, 0.658, 10.121], [7.493, 2.953, 5.9], [2.742, 1.194, 15.686], [8.299, 7.352, 10.687], [10.233, 8.741, 9.621], [9.258, 5.524, 15.501], [9.209, 6.753, 8.267], [0.376, 6.528, 6.448], [5.028, 0.92, 8.517], [8.037, 2.727, 14.335], [9.854, 1.72, 8.931], [5.696, 10.062, 8.017], [9.309, 6.097, 6.818], [1.32, 4.409, 7.43], [2.105, 4.855, 18.075], [7.288, 10.152, 21.126], [6.73, 4.392, 12.764], [2.034, 2.416, 22.891], [5.538, 3.788, 21.416], [7.96, 3.05, 16.97], [0.816, 5.792, 17.723], [3.79, 6.371, 22.519], [5.045, 1.782, 14.371], [2.038, 3.786, 21.418], [3.577, 2.966, 15.359], [9.037, 9.038, 21.418], [7.126, 8.384, 17.183], [5.541, 5.226, 22.942], [7.279, 2.41, 18.814], [7.424, 7.147, 18.851], [7.286, 7.626, 20.934], [0.29, 6.373, 22.519], [0.285, 7.625, 20.934], [9.038, 7.667, 22.892], [5.539, 6.601, 19.13], [0.223, 7.517, 18.796], [5.54, 10.476, 22.941], [9.223, 4.713, 17.365], [1.787, 3.826, 19.283], [9.059, 3.392, 19.258], [5.467, 1.603, 17.532], [2.035, 7.666, 22.894], [4.659, 6.903, 16.684], [2.037, 9.037, 21.42], [7.29, 6.373, 22.518], [3.783, 7.625, 20.935], [5.378, 3.864, 16.013], [0.288, 1.123, 22.516], [0.288, 10.15, 21.128], [0.608, 2.125, 18.794], [5.677, 3.709, 19.214], [3.884, 9.577, 17.37], [7.732, 0.527, 15.964], [0.284, 2.374, 20.932], [3.257, 5.894, 18.569], [7.596, 0.523, 18.742], [6.556, 2.118, 15.69], [8.623, 9.973, 17.438], [9.038, 10.476, 22.942], [3.781, 2.374, 20.933], [4.204, 0.527, 18.649], [0.29, 4.902, 21.129], [2.039, 10.475, 22.942], [2.346, 1.149, 18.763], [5.535, 2.418, 22.887], [2.014, 8.44, 19.226], [5.118, 4.993, 17.757], [2.041, 5.225, 22.943], [3.788, 1.124, 22.517], [9.035, 2.418, 22.888], [3.788, 4.901, 21.128], [5.536, 7.667, 22.89], [9.038, 3.788, 21.416], [8.995, 8.698, 19.261], [7.289, 1.124, 22.515], [3.787, 10.15, 21.128], [10.109, 0.753, 17.77], [5.255, 9.29, 19.372], [5.537, 9.038, 21.417], [3.934, 7.86, 18.665], [7.283, 2.377, 20.931], [7.146, 5.589, 17.456], [3.211, 9.817, 15.38], [9.039, 5.226, 22.942], [9.16, 6.116, 18.921], [7.289, 4.903, 21.126], [6.703, 8.711, 12.198], [9.207, 3.695, 12.074], [5.24, 6.576, 11.958], [6.174, 7.559, 15.539], [7.897, 4.828, 10.178], [3.062, 4.072, 17.014], [5.93, 4.841, 10.978], [5.226, 1.218, 12.124], [9.978, 8.242, 17.041], [7.153, 1.955, 11.958], [0.467, 2.621, 14.105], [9.839, 1.751, 15.593]]}, "structure_after_r2SCAN": {"cell_angstrom": [10.5, 10.5, 28.0], "elements": "Si O O Si Si O O O O Si O O O Si O Si O Si O O O O Si O Si Si Si Si O O Si O O O Si Si Si Si O O O O Si O O O Si O O O O O O O O Si O O O O O O O O O Si O Si O Si O Si O O O Hf O O Hf O Hf Hf Hf O O Hf Hf O Hf O O O Hf O Hf O O O O O Hf Hf O O Hf O Hf O O O O O O Hf Hf O O Hf O O O O O Hf O Hf O O O Hf O Hf O O O Hf Hf O O Hf O O O O O O Po O O Po Y O O O Y", "tags": "01111010111010101101110001110011001101001000010100111111110111100010000121221121212121122221121111212221221111211112212212112222221221121211212111111111111", "positions_angstrom": [[6.169, 8.598, 8.438], [1.301, 10.016, 11.243], [9.797, 3.211, 9.531], [10.236, 9.902, 10.767], [0.218, 8.748, 15.622], [3.147, 6.063, 6.679], [0.299, 5.286, 13.346], [7.966, 6.501, 5.935], [5.522, 8.005, 9.789], [8.231, 8.125, 12.101], [4.269, 3.252, 11.543], [3.481, 0.656, 8.099], [10.058, 10.132, 15.202], [1.668, 5.991, 7.369], [5.031, 9.214, 14.857], [1.436, 3.488, 6.07], [9.3, 9.349, 12.012], [7.802, 3.163, 12.758], [7.749, 8.847, 8.629], [0.058, 3.332, 17.084], [5.114, 0.971, 10.096], [1.794, 7.479, 11.425], [9.06, 3.06, 6.415], [9.16, 4.525, 7.06], [2.323, 1.757, 8.286], [9.366, 4.372, 10.562], [1.14, 3.864, 13.303], [1.558, 6.232, 10.396], [2.502, 4.258, 5.057], [5.231, 5.897, 5.279], [8.88, 7.919, 9.28], [0.079, 5.511, 10.524], [0.892, 1.212, 8.808], [1.892, 6.64, 8.849], [5.325, 8.102, 11.388], [9.78, 6.274, 14.149], [6.396, 6.218, 6.423], [2.327, 8.935, 11.976], [6.425, 4.864, 7.36], [9.197, 1.808, 7.449], [1.741, 8.755, 16.127], [5.918, 7.503, 7.278], [6.14, 3.351, 6.783], [2.119, 2.193, 6.734], [5.834, 2.175, 7.853], [2.782, 2.874, 9.391], [3.899, 4.96, 5.706], [2.792, 5.197, 10.674], [10.445, 3.09, 5.475], [4.702, 3.563, 6.034], [2.399, 9.35, 13.515], [3.988, 9.025, 11.612], [2.619, 4.147, 13.95], [8.542, 7.002, 13.242], [0.136, 7.574, 14.528], [2.813, 3.583, 10.858], [1.523, 3.281, 11.783], [9.414, 0.661, 10.106], [7.493, 2.953, 5.9], [2.66, 1.278, 15.63], [8.284, 7.356, 10.68], [10.22, 8.746, 9.612], [9.142, 5.556, 15.447], [9.209, 6.753, 8.267], [0.376, 6.528, 6.448], [5.028, 0.92, 8.517], [7.97, 2.739, 14.301], [9.854, 1.72, 8.931], [5.696, 10.062, 8.017], [9.309, 6.097, 6.818], [1.32, 4.409, 7.43], [1.959, 4.932, 18.006], [7.124, 10.243, 21.071], [6.702, 4.438, 12.753], [1.871, 2.508, 22.836], [5.375, 3.879, 21.361], [7.812, 3.135, 16.928], [0.666, 5.871, 17.674], [3.626, 6.462, 22.464], [4.962, 1.864, 14.311], [1.874, 3.878, 21.363], [3.475, 3.055, 15.299], [8.874, 9.129, 21.364], [6.998, 8.468, 17.136], [5.377, 5.317, 22.887], [7.129, 2.501, 18.774], [7.272, 7.226, 18.809], [7.123, 7.717, 20.879], [0.126, 6.464, 22.464], [0.122, 7.716, 20.879], [8.874, 7.759, 22.837], [5.382, 6.692, 19.064], [0.072, 7.594, 18.744], [5.376, 10.567, 22.886], [9.076, 4.784, 17.331], [1.633, 3.913, 19.221], [8.908, 3.487, 19.202], [5.365, 1.66, 17.51], [1.871, 7.757, 22.839], [4.53, 6.987, 16.597], [1.874, 9.128, 21.365], [7.126, 6.464, 22.463], [3.619, 7.716, 20.88], [5.252, 3.919, 15.978], [0.124, 1.215, 22.461], [0.124, 10.242, 21.073], [0.457, 2.203, 18.743], [5.514, 3.797, 19.155], [3.754, 9.668, 17.327], [7.625, 0.578, 15.928], [0.12, 2.466, 20.877], [3.113, 5.973, 18.487], [7.525, 0.633, 18.731], [6.455, 2.175, 15.665], [8.494, 10.06, 17.422], [8.874, 10.567, 22.887], [3.618, 2.466, 20.878], [4.056, 0.613, 18.614], [0.126, 4.993, 21.074], [1.875, 10.566, 22.888], [2.2, 1.244, 18.712], [5.372, 2.509, 22.832], [1.857, 8.523, 19.166], [4.977, 5.078, 17.704], [1.877, 5.316, 22.888], [3.625, 1.215, 22.462], [8.872, 2.509, 22.833], [3.625, 4.992, 21.073], [5.372, 7.758, 22.835], [8.875, 3.88, 21.361], [8.841, 8.771, 19.204], [7.125, 1.215, 22.46], [3.624, 10.242, 21.074], [10.022, 0.808, 17.68], [5.096, 9.376, 19.321], [5.374, 9.13, 21.362], [3.774, 7.944, 18.615], [7.12, 2.468, 20.876], [6.995, 5.68, 17.403], [3.116, 9.894, 15.354], [8.876, 5.317, 22.887], [9.01, 6.204, 18.87], [7.125, 4.994, 21.071], [6.661, 8.731, 12.167], [9.16, 3.707, 12.042], [5.237, 6.574, 11.93], [6.052, 7.653, 15.512], [7.85, 4.846, 10.153], [2.894, 4.143, 16.933], [5.906, 4.846, 10.98], [5.198, 1.211, 12.13], [9.859, 8.345, 16.983], [7.088, 2.016, 11.908], [0.442, 2.69, 14.085], [9.764, 1.784, 15.527]]}, "run_times": ["melt and quench of 2 cells with the learned potential PET-MAD, 64 runs (155 atoms): 2,011 to 4,575 s each on 4 vCPUs (AMD EPYC, Intel Xeon).", "r²SCAN relaxation, 128 runs (155 atoms): 317 to 1,698 s each on 16 vCPUs (AMD EPYC, Intel Xeon).", "HSE06 single point, 4 runs (155 atoms): 602 to 861 s each on 16 vCPUs (AMD EPYC)."]}